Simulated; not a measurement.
{"formula": "K2AgSnCl8", "space_group": "P-1", "property": "orbital make-up of the electronic states", "method": {"name": "r²SCAN+rVV10, with Löwdin's projections of the states", "program": "our DFT code", "known_error": "In our tests on 61 crystals, our DFT code and VASP agreed within 0.05 eV on a centre and 1 point on a share nine times in ten, but another choice of orbitals often changes a share by 10 to 60% of itself, and typically moves a centre by 0.1 eV, or by 0.3 for an early metal's d and 0.7 for a metal's p."}, "notes": ["Our DFT code projects the states on free atoms' orbitals, made orthogonal by Löwdin's method, and our own script averages over energy, so counts and shares are approximate.", "A shell's centre is the mean energy of the middle 80% of its filled states, over all its element's atoms, and its marks are the means around their 10% and 90% points. Its count includes its share of the bonds, so a formally empty shell has one too.", "Energies are from the valence-band top, and states are counted down to −12 eV, or −17 for K 3p, Sn 5s, Sn 5p and Cl 3p. A shell may have gaps between its marks, so its centre is a mean and needn't be a level. Weight in a distant band can pull a mark far out, and the centre too.", "The shares of the highest filled and the lowest empty state are means over any states that are degenerate with them. Those within 0.3 eV can differ, since a flatter band nearby can outweigh that state.", "The rest of the states lies in shells that aren't named, such as most elements' outer s, or in no orbital, as between the atoms. Most metals' empty p shells aren't projected on, so their neighbours' counts and shares take in part of that weight.", "These states are calculated without spin–orbit coupling, which would split Sn 5p.", "The remaining notes are on the crystal's structure and ground state.", "Without a U, the gap in r²SCAN+rVV10 of a compound with moments on an open d shell can be several times too narrow.", "r²SCAN+rVV10 can choose the wrong magnetic order, or give one to a crystal that really has none."], "caution": "The crystal's structure or ground state is in some doubt; see the notes after the results.", "values": {"filled_shells": {"K 3p": {"electrons_per_atom": 6.0, "centre_eV": -11.75, "lower_mark_eV": -11.8, "upper_mark_eV": -11.7}, "Ag 4d": {"electrons_per_atom": 9.5, "centre_eV": -3.07, "lower_mark_eV": -4.3, "upper_mark_eV": -1.0}, "Sn 5s": {"electrons_per_atom": 1.1, "centre_eV": -8.52, "lower_mark_eV": -15.5, "upper_mark_eV": -6.9}, "Sn 5p": {"electrons_per_atom": 1.8, "centre_eV": null, "lower_mark_eV": null, "upper_mark_eV": -3.6}, "Cl 3p": {"electrons_per_atom": 5.5, "centre_eV": -2.05, "lower_mark_eV": -4.1, "upper_mark_eV": -0.7}}, "shares_within_0.3_eV_of_the_valence_band_top_percent": {"Cl 3p": 72, "Ag 4d": 24, "the rest": 4}, "shares_within_0.3_eV_of_the_conduction_band_bottom_percent": {"Cl 3p": 59, "Ag 4d": 35, "the rest": 6}, "shares_of_the_highest_filled_state_percent": {"Cl 3p": 69, "Ag 4d": 26, "the rest": 5}, "shares_of_the_lowest_empty_state_percent": {"Cl 3p": 59, "Ag 4d": 36, "the rest": 6}}, "structure": {"cell": {"a": 6.52, "b": 7.212, "c": 7.966, "alpha": 77.68, "beta": 76.35, "gamma": 71.51}, "sites": [["K", "2i", 0.4041, 0.3642, 0.2873], ["Ag", "1a", 0, 0, 0], ["Sn", "1b", 0, 0, 0.5], ["Cl", "2i", 0.2514, 0.0163, 0.2091], ["Cl", "2i", 0.1733, 0.6479, 0.5642], ["Cl", "2i", 0.2527, 0.0769, 0.6387], ["Cl", "2i", 0.1851, 0.6579, 1.0073]], "relaxed_in": "r²SCAN+rVV10", "starting_structure": "a calculated one from the Alexandria database"}, "ground_state": {"method": "r²SCAN+rVV10", "program": "our DFT code", "energy_above_hull_meV_per_atom": 68, "magnetic_order": "antiferromagnetic"}, "notes_on_the_results": {"notes": ["Part of Sn 5p lies far down, among the s bands, which pull its lower mark down to −14.9 eV, and can pull its centre too, which comes out at −7.70 eV, so neither is given as a value.", "The highest energy at which K 3p holds most of the states is −11.65 eV, and the next band begins 4.50 eV above that.", "The remaining notes are on the crystal's structure and ground state.", "The crystal's relaxation moved far from the starting structure."]}, "run_times": {"this_property": ["Our DFT code, r²SCAN+rVV10 single point with density of states (24 atoms, 75 k-points, 288-point k-mesh for the density of states, spin-polarised): 2.8 min on 16 vCPUs (AMD EPYC)."]}}